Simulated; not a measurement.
{"formula": "TiSe", "space_group": "P-6m2", "property": "band gap", "method": {"name": "HSE06, without phonons or spin–orbit coupling", "program": "dft", "known_error": "In our tests HSE06 closed several narrow gaps, of up to 0.3 eV, and an optical one of 0.75 eV. A zero can also be false where the real crystal has a lower symmetry."}, "notes": ["The calculation keeps the crystal's symmetry, so it could miss a gap that needs orbitals or charges to order, or atoms to pair."], "structure": {"cell": {"a": 3.418, "c": 3.38}, "sites": [["Ti", "1a", 0, 0, 0], ["Se", "1d", "1/3", "2/3", 0.5]], "relaxed_in": "r²SCAN", "starting_structure": "a calculated one from the Open Quantum Materials Database"}, "values": {"band_gap_eV": 0.0}, "ground_state": {"method": "r²SCAN", "program": "dft", "energy_above_hull_meV_per_atom": 0, "band_gap_eV": 0.0, "magnetic_order": "none"}, "notes_on_the_results": {"notes": ["The valence and conduction bands overlap, by at least 0.40 eV."]}, "run_times": {"this_property": ["HSE06 single point with band energies (2 atoms, 8×8×8 k-mesh, bands at 8 k-points): 39 s on 16 vCPUs (AMD EPYC).", "HSE06 single point (2 atoms, 8×8×8 k-mesh): 9 s on 16 vCPUs (AMD EPYC).", "Together these used 13 vCPU-minutes."]}}